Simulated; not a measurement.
{"formula": "KAlF4", "space_group": "P4/mmm", "property": "Seebeck coefficient against doping and temperature", "of": {"carriers": "holes"}, "method": {"name": "Boltzmann equation at a constant relaxation time, on HSE06's bands with spin–orbit coupling, as our own script fitted them to its levels and r²SCAN's", "program": "The DFT code and BoltzTraP2 26.3.1", "known_error": "In our only tests with gaps over 1 eV in r²SCAN, on three oxides and TiCoSb, whose gaps reach 2.2 eV, it fell short of all 14 measured coefficients, typically by a third."}, "notes": ["BoltzTraP2 interpolated the bands from 85 k-points that symmetry leaves distinct, and misses further points near the edges by about 2 meV.", "Each mass is that of one parabolic band with as many holes and the same conductivity or Seebeck coefficient.", "The values without an axis are for grains of all orientations side by side.", "While one sign of carrier conducts, the coefficient depends on how the relaxation time changes with energy, and not on its length. The second set of values has scattering in proportion to the density of states, which in doped crystals missed measurements by more, nearly always falling short, and sometimes had the wrong sign.", "Doping only moves the Fermi level in the static crystal's bands, which is crude at 10²¹ per cm³. Phonon drag and polarons are left out, and whether the crystal can be so doped or so heated isn't calculated.", "The remaining notes are on the crystal's structure and ground state.", "A real form can lie above another if it is made at high pressure or temperature. DFT can also misrank two forms, as r²SCAN puts rutile above anatase, and hcp Co above bcc.", "The gap of a halide in r²SCAN is typically 25 to 35% too narrow, by our tests."], "caution": "Some of these results are doubtful; see the notes after them.", "values": {"net_doping_per_cm3": [1e+18, 1e+19, 1e+20, 1e+21], "seebeck_coefficient_microvolt_per_K": {"300 K": [811, 613, 415, 226], "600 K": [886, 688, 490, 293], "900 K": [915, 717, 518, 320]}, "seebeck_coefficient_with_scattering_by_density_of_states_microvolt_per_K": {"300 K": [742, 544, 348, 172], "600 K": [863, 664, 467, 275], "900 K": [908, 710, 511, 315]}, "seebeck_coefficient_by_axis_microvolt_per_K": {"a": {"300 K": [820, 622, 425, 240], "600 K": [914, 716, 518, 321], "900 K": [942, 744, 545, 347]}, "c": {"300 K": [805, 607, 409, 216], "600 K": [862, 664, 466, 267], "900 K": [885, 686, 488, 288]}}, "conductivity_over_relaxation_time_1e18_per_ohm_m_s": {"300 K": [0.0047, 0.047, 0.47, 4.4], "600 K": [0.0039, 0.039, 0.38, 3.8], "900 K": [0.0034, 0.034, 0.34, 3.4]}, "conductivity_over_relaxation_time_by_axis_1e18_per_ohm_m_s": {"a": {"300 K": [0.0028, 0.028, 0.28, 2.6], "600 K": [0.0027, 0.027, 0.27, 2.7], "900 K": [0.0027, 0.027, 0.27, 2.7]}, "c": {"300 K": [0.0085, 0.085, 0.85, 8.0], "600 K": [0.0062, 0.062, 0.62, 6.0], "900 K": [0.0048, 0.048, 0.48, 4.7]}}, "fermi_level_below_the_valence_band_top_eV": {"300 K": [-0.18, -0.12, -0.06, 0.01], "600 K": [-0.42, -0.3, -0.18, -0.05], "900 K": [-0.67, -0.49, -0.31, -0.13]}, "conductivity_mass_in_electron_masses": {"300 K": [6.0, 6.0, 6.1, 6.4], "600 K": [7.3, 7.3, 7.3, 7.5], "900 K": [8.2, 8.2, 8.3, 8.4]}, "seebeck_mass_in_electron_masses": {"300 K": [12, 12, 12, 12], "600 K": [10, 10, 10, 10], "900 K": [8.7, 8.7, 8.7, 8.6]}, "highest_power_factor_over_relaxation_time_1e10_W_per_m_K2_s": {"300 K": 22, "600 K": 32, "900 K": 34}, "doping_at_that_power_factor_per_cm3": {"300 K": 1e+21, "600 K": 1e+21, "900 K": 1e+21}, "seebeck_coefficient_at_that_power_factor_microvolt_per_K": {"300 K": 226, "600 K": 293, "900 K": 320}, "gap_of_these_bands_eV": 9.28}, "structure": {"cell": {"a": 3.619, "c": 6.165}, "sites": [["K", "1a", 0, 0, 0], ["Al", "1d", 0.5, 0.5, 0.5], ["F", "2e", 0, 0.5, 0.5], ["F", "2h", 0.5, 0.5, 0.213]], "relaxed_in": "r²SCAN", "starting_structure": "a calculated one from the Materials Project"}, "ground_state": {"method": "r²SCAN", "program": "dft", "energy_above_hull_meV_per_atom": 15, "magnetic_order": "none"}, "notes_on_the_results": {"notes": ["The holes are so heavy that they may hop rather than move in bands, which the calculation assumes.", "The bands are r²SCAN's, corrected by a fit to HSE06's own levels at 60 k-points. Near the edges the fit misses a point that is left out of it by about 1 meV, on average.", "The bands have a gap of 9.28 eV, against a gap of 7.93 eV in r²SCAN with spin–orbit coupling.", "Within 0.3 eV of their top, the valence bands have maxima at X (2 valleys) and at M (one valley, 0.08 eV lower). Valleys with a barrier of under 15 meV between them count as one.", "The highest power factor is sought among the dopings of 10¹⁷ to 10²¹ per cm³ that give the coefficient the carriers' own sign, and leave the Fermi level within 0.5 eV of the gap. At 300, 600 and 900 K it is still rising at one of those limits.", "The remaining notes are on the crystal's structure and ground state.", "The crystal lies 15 meV per atom above another structure of this formula, a measured one (COD 1000208) in space group P2_1/m."]}, "run_times": {"this_property": ["r²SCAN+SOC single point with band energies, 5 runs (6 atoms, 128 k-points): from 9 s (bands at 4 k-points) to 21 s (bands at 60 k-points) on 4 vCPUs (Intel Xeon), summing to 74 s.", "Gaussian-process model of a hybrid's correction to the bands, 3 runs: 1 s each on 4 vCPUs, summing to 3 s.", "HSE06+SOC single point with band energies, 2 runs (6 atoms, 75 k-points, light settings): 20 s (bands at 20 k-points) and 26 s (bands at 28 k-points) on 16 vCPUs (Intel Xeon).", "BoltzTraP2, band interpolation and Boltzmann transport (6 atoms, 7 bands, 85 irreducible k-points): 5 s on 4 vCPUs (AMD EPYC).", "BoltzTraP2, band interpolation and search for valleys (6 atoms, 7 bands, 85 irreducible k-points): 2 s on 4 vCPUs (AMD EPYC).", "Together these used 18 vCPU-minutes."]}}